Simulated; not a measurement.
{"formula": "ZrN", "space_group": "Fm-3m", "property": "dilute substitutional solute", "of": {"solute": "Ti", "on_the_site_of": "Zr"}, "method": {"name": "r²SCAN supercell, relaxed in a fixed cell and corrected for its strain", "program": "dft", "known_error": "In pure non-magnetic metals, plain r²SCAN missed 22 measured heats of solution by 0.13 eV on average and up to 0.5, 32 changes of volume by 0.6 Å³ and up to 3.8, with transition metals' the worst, and 18 bindings with a vacancy by 0.07 eV and up to 0.2, and all three heats at saturation were 0.3 to 0.7 eV too high; no compound was checked."}, "notes": ["One atom of Ti took the place of one of Zr in a supercell of 54 atoms that repeats every 9.7 Å, and the atoms were relaxed in the fixed cell.", "No site between the atoms was calculated. Each relaxation kept its starting symmetry, so a lower form with less would have been missed. Zero-point motion and the entropy of vibrations are left out.", "In a compound the vacancy that binds most strongly may be a rare one, and the commonest may bind much less, or be repelled.", "The remaining notes are on the crystal's structure and ground state.", "A real form can lie above another if it is made at high pressure or temperature. DFT can also misrank two forms, as r²SCAN puts rutile above anatase, and hcp Co above bcc."], "structure": {"cell": {"a": 4.586}, "sites": [["Zr", "4a", 0, 0, 0], ["N", "4b", 0.5, 0.5, 0.5]], "relaxed_in": "r²SCAN", "starting_structure": "a measured one from the Crystallography Open Database"}, "values": {"replaces": "Zr", "heat_of_solution_from_its_element_eV": -2.32, "chemical_potential_of_the_replaced_atom_for_that_heat_from_its_element_eV": -2.72, "heat_of_solution_at_saturation_eV": 0.42, "change_of_volume_Å3_per_solute_atom": -4.4, "strongest_binding_with_a_neighbouring_vacancy_eV": 0.12, "that_vacancy_is_of": "N"}, "ground_state": {"method": "r²SCAN", "program": "dft", "energy_above_hull_meV_per_atom": 16, "magnetic_order": "none"}, "notes_on_the_results": {"notes": ["Its heat of solution on Zr is −2.32 eV, counted from ω-Ti (space group P6/mmm, lower in r²SCAN than its usual form), so dissolving it gives off heat. That is for the growth of the host that favours the solute most, with a chemical potential, counted from the element at 0 K, of −2.72 eV for Zr, in equilibrium with solid Zr₇N₈ from OQMD. At saturation the heat on Zr is 0.42 eV, with chemical potentials, counted from the elements at 0 K, of −0.97 eV for Ti and −0.95 eV for Zr, in equilibrium with solid TiN from the Materials Project. The higher that is, the less dissolves there. The other elements' sites weren't calculated, and may be cheaper.", "Relaxing moves the nearest atoms: 6 N by 0.04 Å inwards on average. By the cell's stress and the host's bulk modulus, each atom of Ti would shrink the crystal by 4.4 Å³, or 36% of a mean atom's volume. For the fixed cell's strain, 0.02 eV has been taken off its energy there. The Ti has next to no moment.", "Its binding energy with a vacancy of N at 2.29 Å is 0.12 eV, so they attract. There the Ti moves 0.12 Å away from the empty site. With other neighbours it is −0.11 eV for Zr at 3.24 Å. Each is counted from the solute and the vacancy in cells of their own, with every cell corrected for its strain.", "The remaining notes are on the crystal's structure and ground state.", "The crystal lies 16 meV per atom above another structure of this formula, one from our own calculations in space group P6_3/mmc."]}, "run_times": {"this_property": ["Choice of a supercell: 4 s on 16 vCPUs (AMD EPYC).", "r²SCAN single point, 3 runs (2 atoms, 18×18×18 k-mesh): 5 s each on 4 vCPUs (AMD EPYC), summing to 15 s.", "r²SCAN single point, 10 runs: from 12 s (53 atoms, 3×3×3 k-mesh, spin-polarised) to 92 s (53 atoms, 6×6×6 k-mesh) on 16 vCPUs (AMD EPYC), summing to 5.3 min.", "r²SCAN relaxation in a fixed cell, 10 runs (3×3×3 k-mesh): from 7 s (54 atoms, 4 steps) to 29 s (53 atoms, 6 steps) on 16 vCPUs (AMD EPYC), summing to 2.8 min.", "Together these used 2.2 vCPU-hours.", "Its runs, timed or not, include those on the perfect crystal, but not any shared ones behind its elements' energies and its competing phases."]}}